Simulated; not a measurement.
{"material": "RhGa on ZnO(10-10)", "family": "contacts to zinc oxide and gallium oxide", "design": {"semiconductor": "ZnO", "face": "(10-10)", "contact": "RhGa"}, "name": "RhGa on ZnO(10-10)", "semiconductor": "ZnO", "semiconductor_face": "(10-10)", "contact": "RhGa", "contact_structure": "relaxed from COD 1540930", "contact_space_group": "Pm-3m", "spin": "none, so any magnetic order is left out", "terminating_element": null, "segregated_element": null, "method": "Periodic cells of alternating semiconductor and contact, each with two interfaces and its own orientation of the contact, which takes the strain. The learned potential PET-MAD chose each cell's endings and arrangement. Our DFT code then relaxed all but the semiconductor's middle in r²SCAN (PAW, 480 eV). A barrier joins r²SCAN's Fermi level to the bulk's HSE06 band edges through the electrostatic potential in that middle, with spin–orbit coupling in the valence edge. It and the interface energy are means of the cell's two interfaces. The interface energy is against the bulk semiconductor and the strained contact, whose strain energy is the learned potential's, at the chemical potentials given, which are in the middle of any range that is left free, and against the pure element for any added atoms. That with no reservoir has each cell at the potentials that favour it least, of those that the two crystals allow. A relaxation has settled once its forces are under 0.12 eV/Å and the next step promises under 0.03 eV, or once they are under 0.35 eV/Å and two steps have gained under 0.03 eV.", "check_against_measurements": {"summary": "This method failed its comparison with measurements on such contacts. Against published electron barriers of 28 contacts on ZnO and β-Ga₂O₃, it was 0.57 eV off (root mean square), and 0.28 eV too low on average. The difference between two contacts was 0.75 eV off, which is worse than the 0.25 eV of predicting none, as it makes barriers vary with the metal far more than measured ones do. Compounds and interface energies are unchecked. That comparison came before the search was made to favour stoichiometric faces, and a rerun of most of its cases was still worse than predicting none. The calculated gaps of ZnO and β-Ga₂O₃ are only 2.50 and 4.19 eV, against a measured 3.35 (as quoted in Allen's thesis, University of Canterbury, 2008) and 4.88 (as quoted by Mock et al., Physical Review B 96, 245205, 2017), so hole barriers are probably too low. So these values are this method's, and aren't known to be a real contact's.", "properties": {}}, "notes": ["with one cell, the barrier is that of the arrangement found, and another search could give a different one", "every interface is clean and at 0 K; the search lets the outer 3 to 4 Å of each crystal mix, which for a reactive metal can take up most or all of the contact, as that may be only 11 Å thick", "the search is short and can miss the lowest arrangement, and the barriers have no image lowering or band bending", "the k-mesh is shifted to leave out the zone's centre, so states at a band's very edge aren't sampled; a negative barrier means that the Fermi level lies in the band, and its size is rough", "VASP supplied the band edges' small steps from the k-mesh to the true extrema, and the spin–orbit shift", "in choosing the cells, any more or less O than a stoichiometric face has was priced at whichever end of the semiconductor's range of chemical potentials favours it least"], "caution": "Some of these results are doubtful; see the notes after them.", "electron_barrier_eV": 0.23, "hole_barrier_eV": 2.27, "hse06_band_gap_eV": 2.5, "interface_energy_J_per_m2": 1.24, "interface_energy_with_no_reservoir_J_per_m2": 1.36, "values_are": "means over the cells", "cells_without_a_result": 0, "barrier_standard_error_eV": 0.27, "barrier_standard_error_is": "from the 0.27 eV by which such a contact's cells usually scatter", "chemical_potentials_against_the_elements_eV": {"Zn": -1.64, "O": -1.64, "Rh": -0.73, "Ga": -0.73}, "cells": [{"contact_face": "(110)", "contact_strains_percent": [6.6, -6.6], "area_angstrom2": 50.8, "formula": "Ga28O48Rh27Zn48", "electron_barrier_eV": 0.23, "hole_barrier_eV": 2.27, "interface_energy_J_per_m2": 1.24, "rough_electron_barriers_at_the_semiconductors_upper_and_lower_faces_from_the_field_in_its_middle_eV": [0.16, 0.31], "k_mesh": [4, 4, 1], "largest_force_eV_per_angstrom": 0.098, "relaxation_settled": true, "thickest_mixed_layer_angstrom": 0.0, "contact_atoms": 55, "contact_atoms_over_3.6_angstrom_from_the_semiconductors": 40, "structure_from_the_learned_potential": {"lattice_angstrom": [[3.239, 5.226, 0.0], [-6.478, 5.226, 0.0], [1.628, 2.642, 37.781]], "species": ["Ga", "Ga", "Rh", "Rh", "Ga", "Ga", "Rh", "Rh", "Rh", "Rh", "Ga", "Ga", "Rh", "Rh", "Ga", "Ga", "Zn", "O", "Zn", "Zn", "O", "O", "Zn", "O", "O", "Zn", "Zn", "O", "O", "Zn", "Zn", "O", "O", "Zn", "O", "O", "O", "Zn", "Zn", "Zn", "Zn", "O", "Zn", "O", "Zn", "O", "Zn", "O", "Zn", "O", "Zn", "O", "Zn", "O", "Zn", "O", "Zn", "O", "Zn", "O", "Zn", "O", "Zn", "O", "Zn", "O", "Zn", "O", "Zn", "O", "Zn", "O", "Zn", "O", "Zn", "O", "Zn", "O", "Zn", "O", "Zn", "O", "Zn", "O", "Zn", "O", "Zn", "O", "Zn", "Zn", "Zn", "O", "O", "O", "Zn", "O", "O", "Zn", "Zn", "O", "O", "Zn", "Zn", "O", "O", "Zn", "O", "Zn", "Zn", "Zn", "O", "O", "Ga", "Ga", "Rh", "Ga", "Rh", "Ga", "Rh", "Rh", "Rh", "Ga", "Rh", "Ga", "Rh", "Ga", "Ga", "Rh", "Ga", "Rh", "Ga", "Rh", "Ga", "Rh", "Ga", "Rh", "Ga", "Rh", "Ga", "Rh", "Ga", "Rh", "Ga", "Rh", "Ga", "Rh", "Ga", "Rh", "Ga", "Rh", "Ga"], "cartesian_positions_angstrom": [[-2.426, 9.71, -14.806], [-4.084, 7.22, -14.797], [1.601, 4.599, -14.821], [-0.049, 1.954, -14.823], [-0.81, 4.432, -14.596], [0.772, 7.141, -14.586], [-1.636, 7.002, -14.802], [-3.232, 4.401, -14.77], [-4.864, 5.846, -12.864], [-3.223, 8.461, -12.851], [-0.793, 0.613, -12.61], [-2.472, 5.834, -12.611], [-0.005, 5.725, -12.571], [-1.609, 3.152, -12.481], [-0.866, 8.27, -12.15], [0.894, 3.025, -12.094], [-4.865, 5.326, -10.371], [-1.523, 8.508, -10.299], [-1.516, 5.224, -10.295], [1.504, 5.28, -10.271], [1.522, 3.252, -10.238], [-1.616, 3.253, -10.227], [-3.218, 7.848, -9.455], [-3.202, 5.868, -9.393], [-0.045, 0.588, -9.363], [-3.199, 2.624, -9.265], [-0.067, 2.56, -9.254], [-0.016, 5.881, -9.208], [-3.237, 8.438, -7.555], [-3.231, 5.254, -7.501], [-3.244, 10.418, -7.474], [-3.233, 3.271, -7.434], [-0.007, 3.222, -7.428], [-0.01, 5.197, -7.368], [-4.862, 5.843, -6.566], [1.636, 5.842, -6.524], [-1.639, 5.872, -6.523], [-1.635, 7.853, -6.544], [-4.831, 7.822, -6.55], [-1.632, 2.595, -6.496], [-1.625, 5.235, -4.654], [-1.619, 3.256, -4.656], [-4.857, 5.236, -4.674], [-1.623, 8.479, -4.68], [1.623, 5.217, -4.646], [1.623, 3.237, -4.689], [-3.239, 2.62, -3.74], [0.0, 5.866, -3.74], [-3.239, 7.846, -3.74], [-3.239, 5.866, -3.74], [0.0, 2.62, -3.74], [0.0, 0.64, -3.74], [0.0, 5.233, -1.87], [0.0, 3.253, -1.87], [-3.239, 5.233, -1.87], [-3.239, 3.253, -1.87], [0.0, 0.008, -1.87], [-3.239, 8.479, -1.87], [-1.619, 2.62, -0.935], [1.619, 5.866, -0.935], [-1.619, 7.846, -0.935], [-1.619, 5.866, -0.935], [1.619, 2.62, -0.935], [-4.858, 5.866, -0.935], [1.619, 5.233, 0.935], [1.619, 3.253, 0.935], [-1.619, 5.233, 0.935], [-1.619, 3.253, 0.935], [-4.858, 5.233, 0.935], [-1.619, 8.479, 0.935], [0.0, 2.62, 1.87], [0.0, 0.64, 1.87], [-3.239, 2.62, 1.87], [0.0, 5.866, 1.87], [-3.239, 7.846, 1.87], [-3.239, 5.866, 1.87], [0.0, 0.008, 3.74], [-3.239, 8.479, 3.74], [0.0, 5.233, 3.74], [0.0, 3.253, 3.74], [-3.239, 5.233, 3.74], [-3.239, 3.253, 3.74], [1.615, 2.617, 4.648], [-4.858, 5.864, 4.672], [-1.618, 2.62, 4.664], [1.615, 5.864, 4.686], [-1.616, 7.835, 4.643], [-1.616, 5.854, 4.691], [-4.868, 5.223, 6.529], [-1.591, 5.218, 6.553], [1.603, 5.241, 6.553], [1.603, 3.262, 6.514], [-1.599, 8.469, 6.514], [-1.62, 3.24, 6.547], [-3.242, 7.819, 7.35], [-3.231, 5.845, 7.46], [-0.006, 0.658, 7.464], [0.001, 7.817, 7.449], [0.006, 2.64, 7.471], [0.001, 5.837, 7.571], [-3.246, 8.515, 9.185], [-3.253, 5.201, 9.304], [-6.472, 5.261, 9.316], [-3.267, 3.223, 9.326], [0.03, 3.269, 9.349], [0.014, 5.249, 9.47], [-4.846, 5.888, 10.195], [-1.718, 7.914, 10.225], [-4.759, 7.855, 10.226], [-1.62, 2.729, 10.34], [-1.673, 5.896, 10.343], [1.671, 5.886, 10.386], [-2.263, 5.771, 12.211], [2.28, 5.78, 12.239], [-4.874, 5.857, 12.423], [-4.018, 3.416, 12.47], [-3.234, 8.407, 12.482], [0.753, 3.162, 12.506], [-1.636, 3.245, 12.777], [-1.601, 7.149, 14.564], [1.598, 4.53, 14.551], [-2.447, 9.8, 14.491], [0.011, 1.865, 14.659], [-4.038, 7.098, 14.504], [-3.268, 4.587, 14.684], [0.802, 7.008, 14.527], [-0.815, 4.685, 14.543], [-3.246, 8.467, 16.675], [2.429, 5.823, 16.701], [-0.001, 5.84, 16.699], [-0.815, 8.457, 16.675], [-4.863, 5.849, 16.753], [0.804, 3.22, 16.667], [-1.624, 3.229, 16.692], [-2.435, 5.876, 16.705], [-1.627, 7.145, 18.798], [-2.432, 9.742, 18.8], [1.615, 4.549, 18.797], [0.806, 7.174, 18.802], [-3.246, 4.531, 18.808], [-4.052, 7.178, 18.8], [-0.004, 1.936, 18.807], [-0.817, 4.52, 18.799], [-0.006, 5.846, 20.867], [-0.813, 8.386, 20.951], [-3.239, 8.462, 20.911], [2.421, 5.892, 20.917], [-1.628, 3.238, 20.892], [-2.428, 5.791, 20.934], [-4.857, 5.843, 20.878], [0.8, 3.272, 20.924]]}, "structure_relaxed_in_r2scan": {"lattice_angstrom": [[3.239, 5.226, 0.0], [-6.478, 5.226, 0.0], [1.631, 2.638, 37.762]], "species": ["Ga", "Ga", "Rh", "Rh", "Ga", "Ga", "Rh", "Rh", "Rh", "Rh", "Ga", "Ga", "Rh", "Rh", "Ga", "Ga", "Zn", "O", "Zn", "Zn", "O", "O", "Zn", "O", "O", "Zn", "Zn", "O", "O", "Zn", "Zn", "O", "O", "Zn", "O", "O", "O", "Zn", "Zn", "Zn", "Zn", "O", "Zn", "O", "Zn", "O", "Zn", "O", "Zn", "O", "Zn", "O", "Zn", "O", "Zn", "O", "Zn", "O", "Zn", "O", "Zn", "O", "Zn", "O", "Zn", "O", "Zn", "O", "Zn", "O", "Zn", "O", "Zn", "O", "Zn", "O", "Zn", "O", "Zn", "O", "Zn", "O", "Zn", "O", "Zn", "O", "Zn", "O", "Zn", "Zn", "Zn", "O", "O", "O", "Zn", "O", "O", "Zn", "Zn", "O", "O", "Zn", "Zn", "O", "O", "Zn", "O", "Zn", "Zn", "Zn", "O", "O", "Ga", "Ga", "Rh", "Ga", "Rh", "Ga", "Rh", "Rh", "Rh", "Ga", "Rh", "Ga", "Rh", "Ga", "Ga", "Rh", "Ga", "Rh", "Ga", "Rh", "Ga", "Rh", "Ga", "Rh", "Ga", "Rh", "Ga", "Rh", "Ga", "Rh", "Ga", "Rh", "Ga", "Rh", "Ga", "Rh", "Ga", "Rh", "Ga"], "cartesian_positions_angstrom": [[-2.404, 9.702, -14.804], [-4.114, 7.254, -14.791], [1.62, 4.607, -14.826], [-0.079, 2.0, -14.815], [-0.791, 4.456, -14.595], [0.744, 7.11, -14.588], [-1.668, 6.999, -14.782], [-3.211, 4.348, -14.748], [-4.871, 5.856, -12.883], [-3.223, 8.482, -12.844], [-0.798, 0.612, -12.619], [-2.487, 5.822, -12.597], [-0.014, 5.716, -12.558], [-1.608, 3.138, -12.466], [-0.866, 8.263, -12.158], [0.899, 3.006, -12.102], [-4.855, 5.345, -10.379], [-1.521, 8.53, -10.31], [-1.489, 5.256, -10.306], [1.48, 5.315, -10.293], [1.521, 3.271, -10.251], [-1.608, 3.271, -10.238], [-3.22, 7.862, -9.478], [-3.19, 5.88, -9.394], [-0.049, 0.593, -9.372], [-3.2, 2.643, -9.277], [-0.056, 2.568, -9.266], [-0.01, 5.904, -9.172], [-3.236, 8.445, -7.555], [-3.224, 5.267, -7.518], [-3.247, 10.424, -7.496], [-3.228, 3.285, -7.429], [-0.009, 3.224, -7.423], [-0.007, 5.197, -7.368], [-4.862, 5.846, -6.567], [1.642, 5.845, -6.511], [-1.639, 5.881, -6.511], [-1.631, 7.86, -6.556], [-4.828, 7.824, -6.559], [-1.634, 2.596, -6.503], [-1.626, 5.234, -4.662], [-1.619, 3.256, -4.649], [-4.856, 5.237, -4.688], [-1.624, 8.481, -4.675], [1.625, 5.214, -4.652], [1.623, 3.235, -4.683], [-3.239, 2.62, -3.74], [0.0, 5.866, -3.74], [-3.239, 7.846, -3.74], [-3.239, 5.866, -3.74], [0.0, 2.62, -3.74], [0.0, 0.64, -3.74], [0.0, 5.233, -1.87], [0.0, 3.253, -1.87], [-3.239, 5.233, -1.87], [-3.239, 3.253, -1.87], [0.0, 0.008, -1.87], [-3.239, 8.479, -1.87], [-1.619, 2.62, -0.935], [1.619, 5.866, -0.935], [-1.619, 7.846, -0.935], [-1.619, 5.866, -0.935], [1.619, 2.62, -0.935], [-4.858, 5.866, -0.935], [1.619, 5.233, 0.935], [1.619, 3.253, 0.935], [-1.619, 5.233, 0.935], [-1.619, 3.253, 0.935], [-4.858, 5.233, 0.935], [-1.619, 8.479, 0.935], [0.0, 2.62, 1.87], [0.0, 0.64, 1.87], [-3.239, 2.62, 1.87], [0.0, 5.866, 1.87], [-3.239, 7.846, 1.87], [-3.239, 5.866, 1.87], [0.0, 0.008, 3.74], [-3.239, 8.479, 3.74], [0.0, 5.233, 3.74], [0.0, 3.253, 3.74], [-3.239, 5.233, 3.74], [-3.239, 3.253, 3.74], [1.613, 2.615, 4.654], [-4.858, 5.864, 4.666], [-1.618, 2.621, 4.677], [1.615, 5.865, 4.68], [-1.614, 7.832, 4.648], [-1.615, 5.852, 4.685], [-4.869, 5.224, 6.537], [-1.589, 5.22, 6.564], [1.604, 5.247, 6.564], [1.6, 3.269, 6.5], [-1.595, 8.473, 6.5], [-1.623, 3.244, 6.545], [-3.241, 7.82, 7.346], [-3.232, 5.848, 7.455], [-0.003, 0.673, 7.456], [-0.004, 7.823, 7.471], [0.008, 2.653, 7.486], [0.001, 5.842, 7.575], [-3.241, 8.545, 9.144], [-3.246, 5.21, 9.319], [-6.476, 5.286, 9.326], [-3.274, 3.232, 9.33], [0.036, 3.28, 9.348], [0.006, 5.258, 9.5], [-4.844, 5.911, 10.204], [-1.744, 7.954, 10.242], [-4.733, 7.891, 10.229], [-1.618, 2.751, 10.36], [-1.679, 5.917, 10.368], [1.67, 5.909, 10.417], [-2.297, 5.778, 12.225], [2.308, 5.719, 12.245], [-4.871, 5.831, 12.421], [-4.017, 3.412, 12.466], [-3.24, 8.385, 12.483], [0.742, 3.105, 12.481], [-1.637, 3.257, 12.811], [-1.578, 7.181, 14.546], [1.573, 4.491, 14.52], [-2.459, 9.761, 14.511], [0.016, 1.808, 14.633], [-4.03, 7.115, 14.521], [-3.277, 4.634, 14.67], [0.815, 6.995, 14.565], [-0.827, 4.704, 14.58], [-3.245, 8.464, 16.685], [2.427, 5.8, 16.682], [-0.0, 5.839, 16.71], [-0.813, 8.471, 16.655], [-4.867, 5.855, 16.759], [0.805, 3.204, 16.639], [-1.62, 3.224, 16.678], [-2.436, 5.889, 16.692], [-1.637, 7.152, 18.79], [-2.421, 9.737, 18.803], [1.631, 4.54, 18.79], [0.799, 7.182, 18.796], [-3.234, 4.526, 18.795], [-4.059, 7.181, 18.804], [-0.012, 1.943, 18.799], [-0.807, 4.512, 18.793], [-0.006, 5.85, 20.837], [-0.812, 8.369, 20.964], [-3.233, 8.463, 20.929], [2.42, 5.902, 20.91], [-1.628, 3.241, 20.89], [-2.425, 5.773, 20.935], [-4.852, 5.843, 20.856], [0.803, 3.288, 20.924]]}}], "notes_on_the_results": {"notes": ["at electron barriers under 0.37 eV the Fermi level is inside r²SCAN's own conduction band, whose electrons may hold the barrier up", "the search could add or remove atoms at the chemical potentials given, as if from a reservoir, and the interface energy includes what that gained; had the two crystals been their only source, with pure elements left over, the same cells would give 1.36 J/m², or less if those elements reacted in turn"]}, "run_times": ["structure search with the learned potential PET-MAD (151 atoms): 628 s on 16 vCPUs (AMD EPYC).", "r²SCAN relaxation in our DFT code (151 atoms): 117 s on 16 vCPUs (AMD EPYC).", "r²SCAN single point in our DFT code (151 atoms): 670 s on 16 vCPUs (AMD EPYC)."]}